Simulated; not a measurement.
{"material": "amorphous SiO₂/largely crystalline HfO₂ with an oxide layer of Eu", "family": "dipole layers between amorphous silica and largely crystalline hafnia", "design": {"dopant": "Eu", "codopant": null, "share": 50}, "added_cations_1e14_per_cm2": {"Eu": 7.26}, "method": "Learned potentials made this structure. NEP89 quenched the two films, and PET-MAD relaxed them, and then, with every mass set to 25 u, melted the middle of the stack at 5000 K, held it at 3200 K for 4.5 ps, cooled it to 1400 K in 9 ps and then to 100 K, and relaxed it. r²SCAN in VASP at 420 eV (PAW, Γ point, dipole correction) then relaxed it for up to 12 steps, towards 0.12 eV/Å. Atoms tagged 0 stayed where the potentials put them, and those tagged 2 moved as one body. A threshold shift is the vacuum step of a blank, which is the same stack with a layer of HfO₂, less this stack's. The learned potential is poor for open 4f shells, so it melted Y in place of Eu, and only the DFT relaxation tells the two apart. There Eu is trivalent, with its 4f electrons held in the core, so their levels are left out of the gap. Our DFT code has no PAW file of Eu, Gd or Yb with 4f in the core, so VASP calculated these cells. The undoped ones are our DFT code's.", "check_against_measurements": "This method missed its check: for six elements, differences between mean shifts were 0.32 V off, where 0.25 was allowed and predicting no change gives 0.44. That supports a large change's direction, and not its size. The other quantities are unchecked. No measured shift was compared for Eu.", "limits": "There is no silicon channel, gate metal or fixed charge, and the layer was put at the interface by hand. The potentials have no explicit long-range electrostatics. PET-MAD's energies favour large dipoles more than r²SCAN's do, so it probably exaggerates differences between layers. The slab's free faces can set its gap. The melt's height is fixed by an assumed volume for each oxide, which the added thickness mostly repeats.", "note": "This is one small glass. Its step scatters from glass to glass by 0.6 to 1.2 V, depending on the layer, so only the mean of many is a prediction. A state's shares are of its weight inside VASP's PAW spheres, and another division would give other shares.", "zero_of_the_shifts": "The blank only adds HfO₂ to HfO₂, which should shift nothing, yet its vacuum step lies 0.26 ± 0.05 V from that of the stack with no layer, for an unknown cause. So the zero of these shifts is unsure by about that much, and those from the blank were mostly more negative than the measured ones.", "threshold_shift_of_all_cells_V": {"mean": -0.406, "standard_error": 0.071, "cells": 128, "mean_from_the_stack_with_no_layer": -0.141}, "r2SCAN": {"vacuum_step_hafnia_less_silica_eV": -1.159, "slab_gap_eV": 4.036, "highest_filled_state_shares": {"O": 0.84, "Si": 0.0, "Hf": 0.01, "Eu": 0.15}, "lowest_empty_state_shares": {"O": 0.14, "Si": 0.0, "Hf": 0.86, "Eu": 0.0}, "threshold_shift_V": -0.21, "largest_force_left_eV_per_angstrom": 0.243, "dopants": {"Eu": {"effective_coordination_number": 5.1, "oxygen_bond_angstrom": 2.297, "share_of_its_oxygens_on_Si": 0.56, "share_of_its_oxygens_on_Hf": 0.4}}, "Si_O_Si_bridges": 41, "oxygens_on_one_Si": 14, "O_O_bonds": 0}, "structure_from_the_learned_potentials": {"cell_angstrom": [10.5, 10.5, 29.0], "elements": "O O Si O O O O Si Si O O Si O O O Si O O Si Si Si O O Si O O O Si O O Si Si O O O O O Si Si O O O Si Si O O Si O O Si O O O O O O O O O Si O Si Si O O O O Si Si O O Si Hf O O O Hf Hf O O O Hf O Hf O Hf Hf O O Hf Hf O O O O Hf O O O O Hf Hf O Hf Hf O O O O O O O O O Hf Hf Hf Hf O O O O O Hf O O Hf O O O O Hf O O O Hf Hf O O O Hf O O O O Eu O O Eu O O O Eu Eu O Eu Eu O O O O Eu O Eu", "tags": "10001011101011000110110111110011001110110101000100010101111001010000100011221212111121222222212221121212211211221112122212211111111212221122122111111111111111111111", "positions_angstrom": [[5.93, 3.904, 11.44], [0.514, 7.755, 7.824], [7.578, 5.099, 5.862], [5.448, 2.96, 7.216], [8.82, 1.484, 10.951], [6.96, 9.418, 5.645], [7.073, 2.164, 12.926], [6.198, 3.633, 13.025], [3.44, 0.073, 9.21], [1.35, 4.02, 5.278], [1.985, 1.479, 12.681], [0.034, 3.964, 6.262], [0.681, 2.322, 9.823], [5.387, 8.386, 12.196], [3.249, 5.728, 5.508], [6.077, 6.374, 8.116], [7.47, 6.648, 5.289], [9.912, 6.115, 9.654], [10.112, 1.148, 9.987], [3.808, 7.034, 6.272], [5.027, 4.926, 10.562], [7.033, 4.956, 13.482], [5.039, 7.69, 5.444], [7.445, 1.113, 11.695], [0.035, 7.704, 14.641], [6.305, 0.992, 10.534], [4.764, 9.672, 9.331], [7.968, 6.292, 13.504], [6.71, 7.757, 7.549], [0.316, 5.029, 7.454], [6.273, 10.243, 9.46], [1.796, 0.105, 11.767], [4.504, 6.445, 7.646], [2.979, 3.756, 7.349], [0.855, 4.589, 11.552], [2.919, 0.553, 10.64], [9.493, 5.73, 13.423], [4.164, 3.02, 8.173], [0.348, 6.646, 13.436], [0.511, 9.268, 17.028], [4.05, 3.232, 5.025], [1.783, 6.121, 9.556], [5.555, 2.891, 5.61], [0.466, 10.494, 15.851], [9.461, 0.794, 8.456], [3.743, 1.508, 8.582], [9.966, 0.881, 6.927], [7.132, 9.066, 10.202], [0.534, 10.145, 6.614], [2.902, 4.169, 5.758], [2.411, 9.718, 8.354], [5.96, 5.943, 9.673], [6.595, 4.036, 5.098], [3.906, 5.579, 11.466], [0.008, 2.388, 6.65], [7.455, 10.152, 12.517], [0.574, 7.166, 11.873], [7.796, 7.403, 12.295], [0.398, 10.48, 10.889], [0.559, 6.25, 8.465], [9.084, 4.483, 5.697], [6.894, 8.677, 11.81], [1.488, 8.949, 7.268], [4.22, 3.822, 9.587], [8.576, 0.774, 6.117], [6.12, 1.372, 5.435], [6.996, 5.216, 7.398], [7.029, 0.372, 6.371], [0.606, 5.95, 10.785], [2.605, 8.134, 6.382], [6.599, 0.377, 7.996], [6.583, 7.89, 5.925], [1.991, 2.105, 17.82], [2.603, 7.552, 18.338], [6.553, 5.6, 23.966], [1.634, 0.352, 22.16], [4.284, 4.006, 19.857], [2.745, 9.099, 22.442], [8.364, 3.959, 18.174], [9.411, 3.85, 21.962], [5.434, 5.825, 19.721], [1.619, 5.545, 18.475], [5.922, 0.671, 18.787], [9.58, 3.971, 19.818], [4.111, 2.102, 23.931], [1.652, 9.366, 18.712], [0.158, 0.349, 23.548], [4.164, 0.353, 21.966], [9.359, 2.102, 23.922], [2.748, 2.102, 22.451], [7.995, 5.599, 22.439], [9.358, 5.605, 23.918], [6.554, 9.095, 23.967], [2.955, 9.182, 20.333], [1.302, 2.1, 23.975], [5.41, 0.346, 23.551], [4.161, 3.849, 21.967], [1.864, 10.046, 15.144], [5.242, 10.152, 14.873], [6.88, 3.848, 22.16], [4.248, 7.491, 19.68], [5.408, 7.347, 23.545], [0.151, 8.895, 19.924], [5.409, 3.848, 23.552], [7.997, 2.099, 22.444], [8.193, 5.536, 20.263], [2.955, 5.637, 20.211], [1.631, 3.85, 22.161], [5.258, 8.055, 17.956], [0.24, 5.643, 20.126], [9.408, 7.349, 21.955], [6.881, 0.348, 22.157], [8.188, 9.061, 20.269], [7.258, 9.27, 16.571], [7.325, 2.086, 18.154], [0.156, 3.85, 23.55], [6.856, 9.242, 18.627], [2.745, 5.602, 22.445], [1.301, 5.602, 23.969], [9.413, 0.354, 21.96], [7.652, 7.097, 14.889], [4.159, 7.347, 21.961], [6.554, 2.096, 23.971], [4.289, 0.299, 19.863], [8.591, 2.121, 20.221], [0.799, 0.807, 19.168], [9.562, 0.226, 19.897], [5.957, 3.455, 18.911], [3.383, 2.134, 20.26], [5.763, 5.505, 16.732], [0.698, 3.604, 18.619], [0.156, 7.349, 23.542], [7.91, 7.284, 18.283], [1.628, 7.35, 22.15], [4.111, 9.098, 23.917], [7.995, 9.099, 22.437], [6.861, 5.401, 18.358], [5.461, 9.079, 20.19], [6.879, 7.349, 22.15], [1.303, 9.097, 23.967], [9.478, 7.194, 19.717], [9.36, 9.1, 23.912], [4.109, 5.602, 23.922], [1.834, 6.19, 13.843], [0.634, 1.452, 16.521], [3.469, 0.829, 14.501], [2.361, 9.324, 12.512], [7.03, 2.029, 16.293], [2.006, 7.518, 15.705], [4.921, 3.376, 13.977], [3.209, 3.909, 18.198], [3.927, 7.354, 14.76], [3.464, 7.432, 12.598], [7.289, 0.4, 14.971], [3.08, 0.29, 18.212], [2.193, 3.093, 11.057], [5.693, 7.889, 15.766], [9.496, 10.243, 15.229], [8.414, 0.292, 18.303], [2.218, 5.525, 16.546], [10.487, 6.804, 17.903], [4.013, 4.33, 15.942], [3.185, 2.292, 16.138], [9.142, 8.083, 16.29]]}, "structure_after_r2SCAN": {"cell_angstrom": [10.5, 10.5, 29.0], "elements": "O O Si O O O O Si Si O O Si O O O Si O O Si Si Si O O Si O O O Si O O Si Si O O O O O Si Si O O O Si Si O O Si O O Si O O O O O O O O O Si O Si Si O O O O Si Si O O Si Hf O O O Hf Hf O O O Hf O Hf O Hf Hf O O Hf Hf O O O O Hf O O O O Hf Hf O Hf Hf O O O O O O O O O Hf Hf Hf Hf O O O O O Hf O O Hf O O O O Hf O O O Hf Hf O O O Hf O O O O Eu O O Eu O O O Eu Eu O Eu Eu O O O O Eu O Eu", "tags": "10001011101011000110110111110011001110110101000100010101111001010000100011221212111121222222212221121212211211221112122212211111111212221122122111111111111111111111", "positions_angstrom": [[6.058, 4.102, 11.366], [0.514, 7.755, 7.824], [7.578, 5.099, 5.862], [5.448, 2.96, 7.216], [8.822, 1.664, 10.873], [6.96, 9.418, 5.645], [7.13, 2.42, 12.837], [6.248, 3.887, 12.96], [3.456, 0.056, 9.209], [1.35, 4.02, 5.278], [2.083, 1.739, 12.506], [0.034, 3.964, 6.262], [0.694, 2.425, 9.725], [5.47, 8.612, 12.3], [3.249, 5.728, 5.508], [6.077, 6.374, 8.116], [7.47, 6.648, 5.289], [9.8, 6.182, 9.552], [10.124, 1.253, 9.957], [3.808, 7.034, 6.272], [5.028, 4.988, 10.519], [7.022, 5.216, 13.504], [5.039, 7.69, 5.444], [7.466, 1.296, 11.643], [-0.044, 8.259, 14.394], [6.297, 1.096, 10.512], [4.805, 9.68, 9.301], [7.95, 6.561, 13.614], [6.71, 7.757, 7.549], [0.316, 5.029, 7.454], [6.289, 10.307, 9.473], [1.801, 0.249, 11.825], [4.504, 6.445, 7.646], [2.979, 3.756, 7.349], [0.535, 4.73, 11.643], [2.985, 0.313, 10.694], [9.481, 6.012, 13.652], [4.164, 3.02, 8.173], [0.255, 7.004, 13.391], [0.478, 10.076, 16.846], [4.05, 3.232, 5.025], [1.672, 6.078, 9.665], [5.555, 2.891, 5.61], [0.377, 11.35, 15.73], [9.461, 0.794, 8.456], [3.743, 1.508, 8.582], [9.966, 0.881, 6.927], [7.177, 9.174, 10.237], [0.534, 10.145, 6.614], [2.902, 4.169, 5.758], [2.411, 9.718, 8.354], [5.933, 6.052, 9.681], [6.595, 4.036, 5.098], [3.848, 5.563, 11.423], [0.008, 2.388, 6.65], [7.508, 10.371, 12.505], [0.281, 7.352, 11.774], [7.854, 7.59, 12.325], [0.402, 10.653, 10.936], [0.559, 6.25, 8.465], [9.084, 4.483, 5.697], [6.977, 8.881, 11.861], [1.488, 8.949, 7.268], [4.268, 3.86, 9.556], [8.576, 0.774, 6.117], [6.12, 1.372, 5.435], [6.996, 5.216, 7.398], [7.029, 0.372, 6.371], [0.348, 6.062, 10.806], [2.605, 8.134, 6.382], [6.599, 0.377, 7.996], [6.583, 7.89, 5.925], [1.849, 3.039, 17.712], [2.468, 8.466, 18.274], [6.461, 6.537, 23.786], [1.542, 1.289, 21.98], [4.138, 4.945, 19.682], [2.653, 10.036, 22.262], [8.229, 4.867, 18.035], [9.319, 4.787, 21.781], [5.292, 6.736, 19.596], [1.481, 6.509, 18.346], [5.807, 1.562, 18.606], [9.466, 4.9, 19.655], [4.019, 3.039, 23.75], [1.551, 10.281, 18.562], [0.066, 1.285, 23.367], [4.072, 1.289, 21.786], [9.267, 3.038, 23.741], [2.656, 3.038, 22.271], [7.903, 6.536, 22.258], [9.266, 6.541, 23.737], [6.462, 10.032, 23.786], [2.85, 10.138, 20.171], [1.21, 3.037, 23.794], [5.317, 1.283, 23.371], [4.069, 4.786, 21.787], [1.77, 10.959, 14.984], [5.146, 10.78, 14.856], [6.788, 4.784, 21.979], [4.127, 8.409, 19.533], [5.316, 8.284, 23.364], [0.008, 9.81, 19.71], [5.317, 4.785, 23.372], [7.905, 3.036, 22.264], [8.073, 6.435, 20.125], [2.829, 6.563, 20.08], [1.539, 4.787, 21.98], [5.123, 8.947, 17.802], [0.113, 6.566, 20.0], [9.316, 8.285, 21.775], [6.789, 1.285, 21.976], [8.06, 9.998, 20.108], [7.243, 9.983, 16.442], [7.206, 2.996, 18.051], [0.064, 4.786, 23.369], [6.736, 10.12, 18.467], [2.653, 6.538, 22.264], [1.208, 6.539, 23.788], [9.32, 1.29, 21.779], [7.588, 7.483, 14.908], [4.067, 8.284, 21.78], [6.462, 3.033, 23.79], [4.173, 1.227, 19.683], [8.482, 3.038, 20.04], [0.694, 1.712, 19.052], [9.44, 1.134, 19.717], [5.836, 4.345, 18.831], [3.249, 3.065, 20.059], [5.578, 6.346, 16.69], [0.566, 4.534, 18.466], [0.064, 8.286, 23.361], [7.743, 8.149, 18.211], [1.536, 8.287, 21.969], [4.019, 10.034, 23.736], [7.903, 10.035, 22.256], [6.728, 6.279, 18.269], [5.34, 10.003, 20.009], [6.787, 8.286, 21.969], [1.211, 10.033, 23.786], [9.335, 8.109, 19.591], [9.268, 10.037, 23.732], [4.017, 6.539, 23.742], [1.78, 6.602, 13.701], [0.495, 2.279, 16.458], [3.543, 1.739, 14.495], [2.167, 9.454, 12.721], [6.92, 2.879, 16.19], [2.003, 8.555, 15.239], [4.908, 3.617, 13.802], [3.051, 4.914, 18.031], [3.945, 7.606, 14.573], [3.486, 7.623, 12.376], [7.257, 1.165, 14.948], [2.964, 1.209, 18.04], [2.091, 3.457, 10.996], [5.643, 8.564, 15.597], [9.459, 11.02, 15.046], [8.287, 1.195, 18.124], [1.985, 6.626, 16.424], [10.29, 7.664, 17.82], [3.727, 5.408, 15.743], [2.957, 3.275, 16.024], [9.119, 8.755, 16.16]]}, "run_times": ["melt and quench of 2 cells with the learned potential PET-MAD, 64 runs (164 atoms): 2,331 to 5,099 s each on 4 vCPUs (AMD EPYC, Intel Xeon).", "r²SCAN relaxation in VASP, 128 runs (164 atoms): 930 to 4,250 s each on 16 vCPUs (AMD EPYC, Intel Xeon).", "HSE06 single point in VASP, 4 runs (164 atoms): 1,273 to 1,551 s each on 16 vCPUs (AMD EPYC)."]}